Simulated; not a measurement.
{"formula": "CsLaTiS4", "space_group": "P2_1/m", "property": "refractive index and optical absorption", "method": {"name": "r²SCAN+rVV10 by independent particles, moved to HSE06's gap, without excitons, local fields, phonons or spin–orbit coupling", "program": "dft", "known_error": "In our tests on 54 crystals with direct gaps over 1.2 eV, it missed the refractive index measured below the gap by 3% on average, while Abbe numbers were about a quarter too high, and absorption near the edge was often only half the measured."}, "notes": ["r²SCAN+rVV10 misplaces the f levels of La, so the transitions from or to them are unreliable.", "The onsets share the error of HSE06's gap. In our tests on 150 semiconductors to which it gave 1 to 4 eV, HSE06 missed the measured gap by 0.3 eV on average, and was up to about 1 eV too narrow in ionic ones.", "Coordinates of k are in the reciprocal axes of the conventional cell.", "The remaining notes are on the crystal's structure and ground state.", "The gap in r²SCAN+rVV10 is typically 20 to 30% too narrow, by our tests."], "values": {"refractive_index_at_long_wavelengths": 2.24, "electronic_permittivity": 5.02, "refractive_index_at_589_nm": 2.38, "refractive_index_at_589_nm_by_polarisation": {"perpendicular to the ab plane": 2.31, "along b": 2.37, "along a": 2.45}, "birefringence_at_long_wavelengths": 0.11, "birefringence_at_589_nm": 0.144, "abbe_number": 12, "onset_of_direct_absorption_at_1_per_μm_eV": 3.4, "onset_above_band_gap_eV": 0.19, "onset_of_direct_absorption_at_10_per_μm_eV": 3.57, "direct_absorption_at_589_nm_per_μm": 0, "efficiency_of_an_ideal_solar_cell_0.5_μm_thick_by_direct_absorption_percent": 1.7}, "structure": {"cell": {"a": 6.813, "b": 6.76, "c": 9.457, "beta": 108.88}, "sites": [["Cs", "2e", 0.2232, 0.25, 0.4372], ["La", "2e", 0.2716, 0.25, 0.9521], ["Ti", "2e", 0.7121, 0.25, 0.8255], ["S", "2e", 0.915, 0.25, 0.0637], ["S", "2e", 0.9146, 0.25, 0.6803], ["S", "4f", 0.5107, 0.0058, 0.2064]], "relaxed_in": "r²SCAN+rVV10", "starting_structure": "a calculated one from the Alexandria database"}, "ground_state": {"method": "r²SCAN+rVV10", "program": "dft", "energy_above_hull_meV_per_atom": 9, "magnetic_order": "none"}, "notes_on_the_results": {"notes": ["Every transition is moved up by 0.69 eV, which makes the least direct gap 3.26 eV, as in HSE06. The band gap in HSE06 is 3.21 eV, and without phonons nothing is absorbed between the two.", "The transition across r²SCAN+rVV10's least direct gap, at a point near k = (0.29, 0, 0.07), is weak: its Kane energy 2|p|²/m is 0.02 eV, as a mean over polarisations. The first transition at that point whose mean Kane energy is 1 eV or more lies 0.75 eV higher.", "Some polarisation reaches 1 per μm at 3.36 eV, and at 3.64 eV all of them do, a spread of 0.28 eV. The first polarisation lies along b and the last at 38° from c, 90° apart.", "Up to 10 eV, the mean ε₂, smoothed by 0.1 eV, has peaks of 6.9 at 4.4 eV and 5.3 at 7.8 eV."]}, "run_times": {"this_property": ["HSE06 single point with band energies (14 atoms, 24 k-points, bands at 8 k-points): 9 s on 16 vCPUs (AMD EPYC).", "r²SCAN+rVV10 single point with independent-particle optics (14 atoms, 48 k-points, 163 bands, k·p interpolation between the k-points): 74 s on 4 vCPUs (Intel Xeon).", "r²SCAN+rVV10 single point with independent-particle optics (14 atoms, 48 k-points, 1 k-point for the optics, 65 empty bands): 35 s on 4 vCPUs (Intel Xeon).", "Together these used 9.7 vCPU-minutes."]}}